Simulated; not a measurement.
{"formula": "HfPtGa2", "space_group": "Cmcm", "property": "orbital make-up of the electronic states", "method": {"name": "r²SCAN, with Löwdin's projections of the states", "program": "our DFT code", "known_error": "In our tests on 61 crystals, our DFT code and VASP agreed within 0.05 eV on a centre and 1 point on a share nine times in ten, but another choice of orbitals often changes a share by 10 to 60% of itself, and typically moves a centre by 0.1 eV, or by 0.3 for an early metal's d and 0.7 for a metal's p."}, "notes": ["Our DFT code projects the states on free atoms' orbitals, made orthogonal by Löwdin's method, and our own script averages over energy, so counts and shares are approximate.", "A shell's centre is the mean energy of the middle 80% of its filled states, over all its element's atoms, and its marks are the means around their 10% and 90% points. Its count includes its share of the bonds, so a formally empty shell has one too.", "Energies are from the Fermi level, and states are counted down to −12 eV, or −17 for Hf 5d, Ga 4s and Ga 4p. A shell may have gaps between its marks, so its centre is a mean and needn't be a level. Weight in a distant band can pull a mark far out, and the centre too.", "Densities of states are of both spins, and are converged to about 5%, except beside narrow peaks and in dips. Those at the Fermi level are averaged over about 0.1 eV, so beside a steep edge they take in its tail.", "The rest of the states lies in shells that aren't named, such as most elements' outer s, or in no orbital, as between the atoms. Most metals' empty p shells aren't projected on, so their neighbours' counts and shares take in part of that weight.", "These states are calculated without spin–orbit coupling, which would split Hf 5d and Pt 5d."], "structure": {"cell": {"a": 4.217, "b": 9.789, "c": 6.417}, "sites": [["Hf", "4c", 0, 0.0782, 0.25], ["Pt", "4c", 0, 0.7922, 0.25], ["Ga", "8f", 0, 0.3758, 0.0488]], "relaxed_in": "r²SCAN", "starting_structure": "a calculated one from the Alexandria database"}, "values": {"filled_shells": {"Hf 5d": {"electrons_per_atom": 3.0, "centre_eV": -3.13, "lower_mark_eV": -7.5, "upper_mark_eV": -0.7}, "Pt 5d": {"electrons_per_atom": 8.9, "centre_eV": -4.67, "lower_mark_eV": -6.4, "upper_mark_eV": -2.7}, "Ga 4s": {"electrons_per_atom": 1.0, "centre_eV": -8.04, "lower_mark_eV": -10.8, "upper_mark_eV": -3.1}, "Ga 4p": {"electrons_per_atom": 2.4, "centre_eV": -4.4, "lower_mark_eV": -8.8, "upper_mark_eV": -1.4}}, "states_at_the_fermi_level_per_eV_per_atom": 0.3, "mean_states_per_eV_per_atom_in_ranges_from_the_fermi_level": {"−1.5 to 0 eV": 0.29, "−0.3 to 0 eV": 0.22, "0 to 0.3 eV": 0.48, "0 to 1.5 eV": 0.5}, "shares_at_the_fermi_level_percent": {"Hf 5d": 52, "Ga 4p": 23, "Pt 5d": 16, "Ga 4s": 3, "the rest": 7}, "states_at_the_fermi_level_per_eV_per_atom_of_its_element": {"Hf 5d": 0.63, "Pt 5d": 0.19, "Ga 4s": 0.018, "Ga 4p": 0.14}}, "ground_state": {"method": "r²SCAN", "program": "our DFT code", "energy_above_hull_meV_per_atom": 40, "magnetic_order": "none"}, "notes_on_the_results": {"notes": ["Within 1.5 eV of the Fermi level the density of states, per eV and atom and averaged over about 0.1 eV, is highest (0.67) at +0.95 eV. Within 1.5 eV of the Fermi level it is lowest (0.15) at −0.50 eV."]}, "run_times": {"this_property": ["Our DFT code, r²SCAN single point with density of states (8 atoms, 486 k-points, 2,890-point k-mesh for the density of states): 28 s on 16 vCPUs (AMD EPYC)."]}}